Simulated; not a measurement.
{"formula": "CaSe2O6", "space_group": "P2_1/c", "property": "spin–orbit splittings at the band edges", "method": {"name": "r²SCAN with spin–orbit coupling", "program": "dft", "known_error": "In our tests on 11 semiconductors with no atom heavier than tellurium, r²SCAN's split-off energies were typically 5% under the measured ones (in Carrier and Wei, arXiv:cond-mat/0403409), while its gaps are usually too narrow, and its spin splittings have had only one test against measurement (Sakano et al., arXiv:1205.3005)."}, "notes": ["The bands, and so the gap, were made self-consistent with spin–orbit coupling, with no atom moved.", "The crystal has an inversion, which with time reversal keeps every level twofold, so no band's spins are split.", "Coordinates of k are in the reciprocal axes of the conventional cell.", "The remaining notes are on the crystal's structure and ground state.", "The gap in r²SCAN is typically 20 to 30% too narrow, by our tests."], "values": {"r²SCAN_gap_without_the_coupling_eV": 3.97, "r²SCAN_gap_with_the_coupling_eV": 3.97, "valence_top_at": "Γ", "conduction_bottom_at": "zone-boundary point k = (0.5, 0, 0)", "valence_spin_splitting_meV": 0, "valence_spin_splitting_coefficient_α_eV_Å": 0, "conduction_spin_splitting_meV": 0, "conduction_spin_splitting_coefficient_α_eV_Å": 0}, "structure": {"cell": {"a": 6.961, "b": 12.671, "c": 8.421, "beta": 125.73}, "sites": [["Ca", "4e", 0.1111, 0.0878, 0.2166], ["Se", "4e", 0.2293, 0.1403, 0.859], ["Se", "4e", 0.3937, 0.6684, 0.7613], ["O", "4e", 0.0359, 0.2296, 0.7126], ["O", "4e", 0.1515, 0.0226, 0.7669], ["O", "4e", 0.1879, 0.5765, 0.6288], ["O", "4e", 0.3035, 0.1511, 0.0812], ["O", "4e", 0.3966, 0.1049, 0.5437], ["O", "4e", 0.4979, 0.1728, 0.9025]], "relaxed_in": "r²SCAN", "starting_structure": "a calculated one from the Alexandria database"}, "ground_state": {"method": "r²SCAN", "program": "dft", "energy_above_hull_meV_per_atom": 51, "magnetic_order": "none"}, "notes_on_the_results": {"notes": ["Without the coupling, neither edge is a threefold level that lies clear of the other bands, so no split-off energy is given."]}, "run_times": {"this_property": ["r²SCAN+SOC single point with band energies (36 atoms, 18 k-points, with a search for the band edges over many further k-points): 44 s on 16 vCPUs (AMD EPYC)."]}}